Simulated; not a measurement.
{"formula": "Ba3MgAu3", "space_group": "C2/m", "property": "orbital make-up of the electronic states", "method": {"name": "r²SCAN, with Löwdin's projections of the states", "program": "our DFT code", "known_error": "In our tests on 61 crystals, our DFT code and VASP agreed within 0.05 eV on a centre and 1 point on a share nine times in ten, but another choice of orbitals often changes a share by 10 to 60% of itself, and typically moves a centre by 0.1 eV, or by 0.3 for an early metal's d and 0.7 for a metal's p."}, "notes": ["Our DFT code projects the states on free atoms' orbitals, made orthogonal by Löwdin's method, and our own script averages over energy, so counts and shares are approximate.", "A shell's centre is the mean energy of the middle 80% of its filled states, over all its element's atoms, and its marks are the means around their 10% and 90% points. Its count includes its share of the bonds, so a formally empty shell has one too.", "Energies are from the Fermi level, and states are counted down to −12 eV, or −17 for Ba 5p. A shell may have gaps between its marks, so its centre is a mean and needn't be a level. Weight in a distant band can pull a mark far out, and the centre too.", "Densities of states are of both spins, and are converged to about 5%, except beside narrow peaks and in dips. Those at the Fermi level are averaged over about 0.1 eV, so beside a steep edge they take in its tail.", "The rest of the states lies in shells that aren't named, such as most elements' outer s, or in no orbital, as between the atoms. Most metals' empty p shells aren't projected on, so their neighbours' counts and shares take in part of that weight.", "The empty d shell of Ba is projected on for the shares, and not for the counts.", "The d shell of Ba is wide enough to take in part of the neighbours' states, so its weight at the Fermi level can be too high.", "These states are calculated without spin–orbit coupling, which would split Au 5d and Ba 5p."], "values": {"filled_shells": {"Ba 5p": {"electrons_per_atom": 6.0, "centre_eV": -14.32, "lower_mark_eV": -14.6, "upper_mark_eV": -14.0}, "Au 5d": {"electrons_per_atom": 9.8, "centre_eV": -4.7, "lower_mark_eV": -5.2, "upper_mark_eV": -4.1}}, "states_at_the_fermi_level_per_eV_per_atom": 0.66, "mean_states_per_eV_per_atom_in_ranges_from_the_fermi_level": {"−1.5 to 0 eV": 0.39, "−0.3 to 0 eV": 0.62, "0 to 0.3 eV": 0.71, "0 to 1.5 eV": 0.98}, "shares_at_the_fermi_level_percent": {"Ba 5d": 60, "Au 5d": 3, "the rest": 37}, "states_at_the_fermi_level_per_eV_per_atom_of_its_element": {"Ba 5d": 0.92, "Au 5d": 0.04}}, "structure": {"cell": {"a": 12.888, "b": 4.584, "c": 16.326, "beta": 110.98}, "sites": [["Ba", "4i", 0.0162, 0, 0.3818], ["Ba", "4i", 0.0968, 0, 0.9215], ["Ba", "4i", 0.2376, 0, 0.2311], ["Mg", "4i", 0.2594, 0, 0.5813], ["Au", "4i", 0.3665, 0, 0.4559], ["Au", "4i", 0.3875, 0, 0.9227], ["Au", "4i", 0.4511, 0, 0.7571]], "relaxed_in": "r²SCAN", "starting_structure": "a calculated one from the Alexandria database"}, "ground_state": {"method": "r²SCAN", "program": "our DFT code", "energy_above_hull_meV_per_atom": 18, "magnetic_order": "none"}, "notes_on_the_results": {"notes": ["Within 1.5 eV of the Fermi level the density of states, per eV and atom and averaged over about 0.1 eV, is highest (1.40) at +1.05 eV. Within 1.5 eV of the Fermi level it is lowest (0.16) at −1.30 eV."]}, "run_times": {"this_property": ["Our DFT code, r²SCAN single point with density of states, 2 runs (14 atoms, 8×8×8 k-mesh, 15×15×15 k-mesh for the density of states): 4.0 to 5.8 min each on 16 vCPUs (AMD EPYC).", "Of these, the runs added for the analysis of the shells (methods run: r²SCAN) used 93 vCPU-minutes.", "Of these, the runs added for the analysis of the Fermi level (methods run: r²SCAN) used 64 vCPU-minutes.", "A calculation may also rest on runs that weren't added for it."]}}